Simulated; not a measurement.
{"formula": "Cr2O3", "space_group": "R-3c", "property": "magnetic ground state among collinear orders", "method": {"name": "r²SCAN+U (U = 1 eV on Cr)", "program": "dft", "known_error": "On oxides and halides with a U in our tests, it told rightly whether a magnet has a net moment or is an antiferromagnet in 158 of 184, missed measured ordered moments by 0.3 μB on average, and gave an order to 10 of 11 that really have none."}, "notes": ["The moments are spins alone, and a site's is that within a sphere whose radius is about 0.4 of its atom's shortest bond.", "In our tests on oxides, the gap in r²SCAN with a U missed measured ones by 0.5 eV on average, and was about as often too wide as too narrow."], "caution": "Some of these results are doubtful; see the notes after them.", "structure": {"cell": {"a": 4.966, "c": 13.635}, "sites": [["Cr", "12c", 0, 0, 0.1525], ["O", "18e", 0.3057, 0, 0.25]], "relaxed_in": "r²SCAN+U (U = 1 eV on Cr)", "starting_structure": "a measured one from the Crystallography Open Database"}, "values": {"magnetic_order": "antiferromagnetic", "kind_of_order_is_decided_in_this_method": true, "net_moment_μB_per_formula_unit": 0.0, "site_moments_μB": {"Cr": [2.4, -2.4]}, "list_of_orders": [{"order": "the ground state's order (spins opposed in all of the Cr–Cr pairs at 2.70 Å, all at 2.92 Å and none at 3.67 Å)", "energy_meV_per_magnetic_atom": -37}, {"order": "spins opposed in all of the Cr–Cr pairs at 2.70 Å, 2/3 at 2.92 Å and 1/3 at 3.67 Å", "energy_meV_per_magnetic_atom": -24}, {"order": "spins opposed in all of the Cr–Cr pairs at 2.70 Å, half at 2.92 Å and half at 3.67 Å", "energy_meV_per_magnetic_atom": -16.6}, {"order": "spins opposed in none of the Cr–Cr pairs at 2.70 Å, all at 2.92 Å and all at 3.67 Å", "energy_meV_per_magnetic_atom": -8.8}, {"order": "parallel spins", "energy_meV_per_magnetic_atom": 0}]}, "measured": ["The measured magnetic order is antiferromagnetic, with k = (0, 0, 0) (quoted by Pavizhakumari and Olsen, arXiv:2503.01283, 2025).", "The measured ordered moment of its Cr atoms is 2.48 μB, by spherical neutron polarimetry (Brown et al., Journal of Physics: Condensed Matter, 2002).", "A real order can be non-collinear, or repeat over a longer distance than any of the few arrangements that are calculated.", "An ordered moment that is measured by neutrons includes the orbital part, and in an antiferromagnet is lowered by zero-point fluctuations of the spins, while a calculated one is the spin within a sphere."], "ground_state": {"method": "r²SCAN+U", "program": "dft", "energy_above_hull_meV_per_atom": 0}, "notes_on_the_results": {"notes": ["By their coarse meshes of k-points, the list's energies can be several meV off.", "Spins are opposed in all of the Cr–Cr pairs at 2.66 Å and in all at 2.89 Å. The spins form alternating (012) layers, 1.4 to 2.2 Å apart.", "This is the lowest state found from 12 collinear starts. The list's distances and energies, per Cr, are from rougher runs with fewer k-points, on the structure relaxed from parallel spins. With the two compared states relaxed and with the full k-points, this state lies 46 meV per Cr below parallel spins. The list leaves out further states, from −8.1 up."]}}